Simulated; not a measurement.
{"formula": "Li2Pd3B", "space_group": "P4_332", "property": "relaxed structure and ground state", "method": {"name": "r²SCAN+D3", "program": "dft", "in_general": "The crystal is relaxed with density functional theory in a plane-wave PAW code, using r²SCAN+D3, with spin. That is r²SCAN, a meta-GGA functional, with the D3(BJ) correction for dispersion forces. DFT starts from a learned potential's guess (PET-MAD or PET-OMat) where that lies near the starting structure, and from the starting structure too where the guess goes far. A few collinear magnetic orders are tried wherever a moment survives, and the relaxation keeps the starting symmetry unless such an order lowers it. All this is at 0 K, for perfectly ordered crystals, without zero-point energy, spin–orbit coupling or a Hubbard U. D3 adds an attraction between pairs of atoms, whose strength goes by their elements and their numbers of neighbours. It is used with Becke–Johnson damping and without its three-body term. D4 has one, but its pair terms differ too, since they depend on charges and have other fitted numbers. In the binding between layers, chains or molecules, that difference outweighed the triples in about half of 38 crystals that we compared. For some elements the pairs' strength can change abruptly with the number of neighbours, which put steps of up to 75 meV per atom in the energies of their measured crystals as we scaled the cells. Such steps turned up with Cr, Mn, Fe, Co, Ni, Ge, Mo, Tc, Ru, Pd, In, Sn, W, Re, Tl and Pb, though seldom with some of them."}, "notes": ["The dispersion term of r²SCAN+D3 can change abruptly with an atom's number of neighbours. As we scaled measured crystals' cells, this put steps of up to 2 meV per atom in the energies of some with Pd. We didn't check this crystal or its elements' references for such a step. One could make its cell and energy wrong."], "structure": {"cell": {"a": 6.726}, "sites": [["Li", "8c", 0.4456, 0.4456, 0.4456], ["Pd", "12d", 0.125, 0.6936, 0.5564], ["B", "4a", 0.125, 0.125, 0.125]], "relaxed_in": "r²SCAN+D3", "starting_structure": "a measured one from the Crystallography Open Database", "before_relaxation": {"space_group": "P4_332", "cell": {"a": 6.753}, "sites": [["Li", "8c", 0.4428, 0.4428, 0.4428], ["Pd", "12d", 0.125, 0.6958, 0.5542], ["B", "4a", 0.125, 0.125, 0.125]]}}, "values": {"volume_Å3_per_atom": 12.68, "density_g_per_cm3": 7.51, "formation_energy_eV_per_atom": -0.454, "band_gap_eV": 0.0, "magnetic_order": "none"}, "measured": ["Measured at an unlisted temperature: a = 6.753 Å (Eibenstein and Jung, Journal of Solid State Chemistry, 1997; COD 1511224). The relaxed volume is 1.2% smaller. In the measured cell, the relaxed fractional coordinates put every atom within 0.04 Å of its measured place."], "notes_on_the_results": {"notes": ["Relaxed Li₂Pd₃B: space group P4_332, 24 atoms in the primitive cell, 12.68 Å³ per atom, 7.51 g/cm³", "Neighbours: Li has 3 Li at 2.56 Å and 9 Pd (3 at 2.71, 3 at 2.82 and 3 at 2.83 Å). Pd has 2 B at 2.13 Å (151° apart), 6 Li (2 at 2.71, 2 at 2.82 and 2 at 2.83 Å) and 6 Pd (4 at 2.76 and 2 at 2.99 Å). B has 6 Pd at 2.13 Å.", "Formation energy: −0.454 eV per atom, from bcc Li (space group Im-3m), fcc Pd (space group Fm-3m, ferromagnetic in r²SCAN+D3, unlike the real metal; the moments lower it by about 10 meV per atom) and α-rhombohedral B (space group R-3m).", "Magnetism: no moments. No lower state came from starting with parallel or opposed spins.", "Band gap (r²SCAN+D3): none, so it is a metal. The density of states at the Fermi level, averaged over about 0.1 eV, is 0.36 per eV per atom."]}, "run_times": {"this_calculation": ["r²SCAN+D3 single point, 6 runs (24 atoms): from 11 s (128 k-points, light settings) to 22 s (108 k-points, spin-polarised, light settings) on 4 vCPUs (AMD EPYC), summing to 99 s.", "r²SCAN+D3 single point, 5 runs: from 11 s (24 atoms, 500 k-points) to 38 s (48 atoms, 54 k-points, spin-polarised, light settings) on 16 vCPUs (AMD EPYC), summing to 2.1 min.", "r²SCAN+D3 relaxation (24 atoms, 128 k-points, 6 steps): 13 s on 16 vCPUs (AMD EPYC).", "r²SCAN+D3 single point with band energies (24 atoms, 128 k-points, bands at 48 k-points): 11 s on 16 vCPUs (AMD EPYC).", "s-dftd3, D3 dispersion energies at several volumes (24 atoms): 1 s on 4 vCPUs (AMD EPYC).", "Together these used 47 vCPU-minutes."]}}